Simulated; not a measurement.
{"formula": "CrPdPt4", "space_group": "Pmmm", "property": "Bader charges", "method": {"name": "r²SCAN, with Bader's analysis of the density", "program": "our DFT code", "known_error": "In our tests on over 100 crystals, our DFT code's and VASP's mean charges of an element differed by 0.01 e in the median, and by about 0.3 e at most, in perchlorates, where our DFT code's match a calculation with all the electrons."}, "notes": ["Sites are numbered by element in the order of the structure's list, and are given only where an element's atoms differ by 0.05 e or more.", "A Bader charge is not an oxidation state: in a salt it's usually smaller, and in an alloy it also counts how the atoms share the space.", "Our own script averages the atoms' charges, and gives any maximum of the density on a bond between two like atoms of a non-metal or metalloid to those atoms.", "Electrons between the atoms, as in an electride, count as an atom's unless the density has a maximum there.", "The values leave out spin–orbit coupling.", "The remaining notes are on the crystal's structure and ground state.", "r²SCAN puts the magnetic metals Cr, Fe and Co too low in energy beside many of their compounds, so one that has been made can seem unstable, most of all where that element is among its competing phases.", "r²SCAN can give a metal moments that are too large, or that the real one lacks, and can choose the wrong order."], "structure": {"cell": {"a": 2.753, "b": 3.91, "c": 8.311}, "sites": [["Cr", "1a", 0, 0, 0], ["Pd", "1h", 0.5, 0.5, 0.5], ["Pt", "2q", 0, 0, 0.3298], ["Pt", "2t", 0.5, 0.5, 0.1607]], "relaxed_in": "r²SCAN", "starting_structure": "a calculated one from the Alexandria database"}, "values": {"mean_charges_e": {"Cr": 1.1, "Pd": 0.13, "Pt": -0.31}, "charges_of_unlike_sites_e": {"Pt1": -0.19, "Pt2": -0.42}, "mean_basin_volumes_Å3": {"Cr": 9.8, "Pd": 13.8, "Pt": 16.5}}, "ground_state": {"method": "r²SCAN", "program": "our DFT code", "energy_above_hull_meV_per_atom": 46, "magnetic_order": "antiferromagnetic"}, "run_times": {"this_property": ["Our DFT code, r²SCAN single point with Bader charges (12 atoms, 504 k-points, spin-polarised): 57 s on 16 vCPUs (AMD EPYC)."]}}